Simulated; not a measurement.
{"title": "Infrared bands before and after a step. Next cycle's ligand exchange, on α-cristobalite SiO₂(101) with 4.9 single silanols per nm²: first HfCl₄ binds at O–H and loses Cl as HCl; then H₂O replaces the grafted group's Cl with OH, releasing HCl (three times); and in this step AlMe₃ monomer binds at the grafted group's O–H and loses Me as CH₄", "sort": "next cycle's ligand exchange", "process": "Steps of this sort occur in a precursor's half-cycle of atomic layer deposition. These molecules and this surface are one of many combinations that were calculated for comparison, and need not be a working process.", "equation": "Hf–O–H* + AlMe₃ → Hf–O–AlMe₂* + CH₄", "notation": "A star marks what is bound to the surface. The atoms before a grafted atom count the surface's hydrogens that its ligands have taken, and it may be bonded to more. Me is methyl. AlMe₃ arrives as a monomer.", "surface": "α-cristobalite SiO₂(101) with 4.9 single silanols per nm², carrying the product of O–H* + HfCl₄ → O–HfCl₃* + HCl, and then of O–HfCl₃* + H₂O → O–HfCl₂(OH)* + HCl, and then of O–HfCl₂(OH)* + H₂O → O–HfCl(OH)₂* + HCl, and then of O–HfCl(OH)₂* + H₂O → O–Hf(OH)₃* + HCl. Its Hf atom is bonded to one O and one OH of the face's own", "molecules": ["HfCl₄, hafnium tetrachloride", "H₂O, water", "AlMe₃, trimethylaluminium (TMA)", "CH₄, methane"], "series": [{"series": "on α-cristobalite SiO₂(101) with 4.9 single silanols per nm²: first HfCl₄ binds at O–H and loses Cl as HCl; then H₂O replaces the grafted group's Cl with OH, releasing HCl (three times); and in this step MMe₃ binds at the grafted group's O–H and loses Me as CH₄", "what_changes": "the central atom M", "here": "Al (monomer)"}, {"series": "on α-cristobalite SiO₂(101) with 4.9 single silanols per nm², at a grafted M–OH: AlMe₃ monomer binds at O–H and loses Me as CH₄", "what_changes": "the hydroxide or amide that is grafted beneath", "here": "Hf(OH)₃"}], "method": {"structures": "The slab was cut from the bulk crystal, with two sheets of tetrahedra. Its lowest layers are held at the bulk's places, and their cut bonds are capped with H. Its top was annealed with the learned potential PET-MAD-S 1.6, and r²SCAN+rVV10 then chose among several forms. The cell has r²SCAN+rVV10's own lattice constants. A learned potential (or in a few steps a rule) proposed the step's product, and r²SCAN+rVV10 in our DFT code relaxed it and the surface before the step. Lower forms may exist. The periodic cell is 12.86 by 12.86 Å at 99°, with about 10 Å of vacuum along z. For this record each method relaxed all but the 40 held atoms again, in that same cell, by our quasi-Newton optimiser on VASP's forces, to 0.015 eV/Å unless a doubt says otherwise.", "dft": "Plane-wave PAW DFT in VASP 6.6.1, with a cutoff of 520 eV, the Γ point alone, Gaussian smearing of 0.01 eV, a dipole correction, and no spin unless a note says so. A value is r²SCAN+rVV10's unless it names another method.", "vibrations": "Each method's force constants are from central differences of its forces, at ±0.03 Å, or ±0.015 Å for an H on C, N, O, F or another H. Only the atoms whose positions are listed move: the added and the reacting groups, some other groups whose bond to H the step stretches, shortens or turns, and some of the atoms that hold them. The others are held in place, and atoms that a translation of the slab relates share their constants.", "bands": "A band gathers nearby modes with one assignment, and gives their summed intensity and their mean wavenumber, weighted by the intensities of r²SCAN+rVV10's modes. Another method's modes, and those with every moving H replaced by D, are matched by overlap, and left out where that is poor. Modes under 300 cm⁻¹ aren't given, nor the slab's own, nor most that are dark because like groups move out of phase. A band's coupling is the kinetic energy that the held neighbours would have as free masses, as a share of its own. It's stated from 4%, where the band is less sure, and the band is left out from 8%, or from 30% for a ligand's own motion. Some that are given still lie among the slab's own phonons, and would mix with them.", "assignments": "Our code makes the assignments, by each bond's share of the potential energy and the bends' kinetic energies. Shares are rough for bends, and for bonds in a ring or a bridge, so a name with a share under half is unsure too. “On” lists a group's bonded neighbours, and a dash says nothing of a bond's order. Symmetric and antisymmetric compare a bridge's bonds to like atoms, and otherwise the like bonds of the atom that is named first. A skeletal bend changes the directions of the named atom's bonds to heavy atoms. Its share is scaled down above 1100 cm⁻¹, where such motion is mostly recoil. A group is called hydrogen-bonded if its H points towards a C, N, O or F within 2.2 Å, and weakly so within 2.6 Å. Those limits are 2.3 and 2.9 Å for a heavier chalcogen or halogen, and 1.8 and 2.05 Å for a hydride. A force constant is the Cartesian one between the bond's two atoms, along the bond, and not a valence one.", "intensities": "An intensity is the usual double-harmonic one, per mole of cells, for only the named directions of the field. The normal one is from the slope of the whole cell's dipole, so it includes the slab's screening, and is that for a field in the vacuum. That slope is found from the forces in fields of ±0.1 V/Å in PBEsol, and otherwise from the displacements. The in-plane one sums both directions, from PBEsol's Born charges by perturbation theory, with no dipole correction. These are rough on so few k-points, and what their sum misses zero by is taken off the slab's own heavy atoms. ", "anharmonicity": "“With anharmonicity” is an estimate for stretches of H, which takes each bond as a Morse oscillator whose exponent is from DFT's forces at ±0.06 Å, with one exponent for all of a carbon's H. It's rough for hydrogen-bonded groups."}, "known_errors": ["Against 27 measured bands of groups on oxides and nitrides, mostly as powders or films, r²SCAN+rVV10's wavenumbers (with anharmonicity for stretches of H, and otherwise harmonic) are a median 1.5% off, or 27 cm⁻¹, with 11 too high. 25 are within 6%, and the worst is 9% off. Of 24 differences of 20 cm⁻¹ or more between like bands, 19 have the right sign, and their median error is 60%. 2 more measured bands couldn't be matched with a calculated one. 1 hadn't finished, and couldn't turn the verdict. That missed our marks, which were a median of 2.5%, nine in ten within 6%, four signs in five, and differences to 50%.", "Intensities weren't checked on surfaces. In 21 measured bands of 8 small gases, r²SCAN+rVV10's are a median 18% off, and lie between 0.7 and 1.6 times the measured ones, which are themselves unsure by 10 to 20%.", "The former's intensities of over 10 km/mol changed by a median of under 1% (at most 87%).", "The former's intensities of over 10 km/mol changed by a median 3% (at most 25%).", "Wavenumbers are unscaled, and are for this one structure at rest, with its periodic images moving in phase. Overtones, Fermi resonances, line widths, temperature, other conformers and sites, and coupling to groups that are held are all left out."], "before_the_step": {"moving_atoms": "HfSi₆H₈O₉", "modes_given": "27 of 72", "bands": [{"assignment": "O–H stretch of OH on Hf", "at": "O117", "modes": 1, "harmonic_per_cm": {"r²SCAN+rVV10": 3928, "rev-vdW-DF2": 3804, "PBEsol": 3828}, "with_anharmonicity_per_cm": 3743, "harmonic_with_D_per_cm": 2864, "bond_Å": {"r²SCAN+rVV10": 0.954, "rev-vdW-DF2": 0.964, "PBEsol": 0.964}, "force_constant_eV_per_Å2": 53.3}, {"assignment": "O–H stretch of OH on Hf", "at": "O114", "modes": 1, "harmonic_per_cm": {"r²SCAN+rVV10": 3852, "rev-vdW-DF2": 3728, "PBEsol": 3752}, "with_anharmonicity_per_cm": 3667, "harmonic_with_D_per_cm": 2806, "normal_intensity_km_per_mol": {"r²SCAN+rVV10": 0.3, "rev-vdW-DF2": 0.6, "PBEsol": 0.8}, "bond_Å": {"r²SCAN+rVV10": 0.959, "rev-vdW-DF2": 0.969, "PBEsol": 0.969}, "force_constant_eV_per_Å2": 51.2}, {"assignment": "O–H stretch of OH on Hf", "at": "O111", "modes": 1, "harmonic_per_cm": {"r²SCAN+rVV10": 3807, "rev-vdW-DF2": 3683, "PBEsol": 3709}, "with_anharmonicity_per_cm": 3623, "harmonic_with_D_per_cm": 2771, "bond_Å": {"r²SCAN+rVV10": 0.962, "rev-vdW-DF2": 0.973, "PBEsol": 0.973}, "force_constant_eV_per_Å2": 49.6}, {"assignment": "O–H stretch of weakly hydrogen-bonded OH on Si", "at": "O107", "modes": 1, "harmonic_per_cm": {"r²SCAN+rVV10": 3777, "rev-vdW-DF2": 3637, "PBEsol": 3617}, "with_anharmonicity_per_cm": 3586, "harmonic_with_D_per_cm": 2751, "bond_Å": {"r²SCAN+rVV10": 0.964, "rev-vdW-DF2": 0.975, "PBEsol": 0.978}, "force_constant_eV_per_Å2": 49.1, "hydrogen_bond": "2.57 Å from H to O"}, {"assignment": "O–H stretch of OH on Hf and Si", "at": "O104", "modes": 1, "harmonic_per_cm": {"r²SCAN+rVV10": 3693, "rev-vdW-DF2": 3574, "PBEsol": 3541}, "with_anharmonicity_per_cm": 3501, "harmonic_with_D_per_cm": 2688, "bond_Å": {"r²SCAN+rVV10": 0.969, "rev-vdW-DF2": 0.979, "PBEsol": 0.982}, "force_constant_eV_per_Å2": 46.2}, {"assignment": "O–H stretch of weakly hydrogen-bonded OH on Si", "at": "O100", "modes": 1, "harmonic_per_cm": {"r²SCAN+rVV10": 3683, "rev-vdW-DF2": 3530, "PBEsol": 3479}, "with_anharmonicity_per_cm": 3484, "harmonic_with_D_per_cm": 2683, "bond_Å": {"r²SCAN+rVV10": 0.969, "rev-vdW-DF2": 0.981, "PBEsol": 0.985}, "force_constant_eV_per_Å2": 46.8, "hydrogen_bond": "2.29 Å from H to O"}, {"assignment": "O–H stretch of hydrogen-bonded OH on Si", "at": "O97 O105", "modes": 2, "harmonic_per_cm": {"r²SCAN+rVV10": 3338, "rev-vdW-DF2": 3206, "PBEsol": 3069}, "range_per_cm": [3330, 3359], "by_field_per_cm": {"normal": 3355, "in_plane": 3336}, "with_anharmonicity_per_cm": 3072, "harmonic_with_D_per_cm": 2438, "bond_Å": {"r²SCAN+rVV10": 0.983, "rev-vdW-DF2": 0.995, "PBEsol": 1.004}, "force_constant_eV_per_Å2": 39.5, "hydrogen_bond": "1.77 Å from H to O"}, {"assignment": "bend of OH on Si", "at": "O105", "modes": 1, "harmonic_per_cm": {"r²SCAN+rVV10": 1088, "rev-vdW-DF2": 1074, "PBEsol": 1108}, "harmonic_with_D_per_cm": 809, "normal_intensity_km_per_mol": {"r²SCAN+rVV10": 42, "rev-vdW-DF2": 31, "PBEsol": 26}}, {"assignment": "Si–O stretch of O on Hf and Si", "at": "O98", "share_percent": 49, "mixed_with": "Hf–O stretch of O on Hf and Si (18%)", "modes": 1, "harmonic_per_cm": {"r²SCAN+rVV10": 1052, "rev-vdW-DF2": 1020, "PBEsol": 1036}, "harmonic_with_D_per_cm": 1047, "normal_intensity_km_per_mol": {"r²SCAN+rVV10": 430, "rev-vdW-DF2": 410, "PBEsol": 210}, "bond_Å": {"r²SCAN+rVV10": 1.608, "rev-vdW-DF2": 1.621, "PBEsol": 1.619}, "force_constant_eV_per_Å2": 26.6}, {"assignment": "bend of OH on Hf and Si", "at": "O104", "share_percent": 36, "mixed_with": "Si–O stretch of OH on Si (21%); bend of OH on Si (18%)", "modes": 2, "harmonic_per_cm": {"r²SCAN+rVV10": 1005, "rev-vdW-DF2": 981, "PBEsol": 975}, "range_per_cm": [996, 1015], "by_field_per_cm": {"normal": 996, "in_plane": 1005}, "normal_intensity_km_per_mol": {"r²SCAN+rVV10": 17, "rev-vdW-DF2": 20, "PBEsol": 260}, "in_plane_intensity_km_per_mol": {"PBEsol": 440}}, {"assignment": "bend of OH on Si", "at": "O100", "share_percent": 67, "mixed_with": "Si–O stretch of OH on Si (17%)", "modes": 1, "harmonic_per_cm": {"r²SCAN+rVV10": 987, "rev-vdW-DF2": 977, "PBEsol": 991}}, {"assignment": "Si–O stretch of OH on Si", "at": "O97 O100 O105 O107", "share_percent": 61, "mixed_with": "bend of OH on Si (19%); motion of the slab's own bonds (17%)", "modes": 5, "harmonic_per_cm": {"r²SCAN+rVV10": 930, "rev-vdW-DF2": 904, "PBEsol": 919}, "range_per_cm": [892, 962], "by_field_per_cm": {"normal": 935, "in_plane": 927}, "harmonic_with_D_per_cm": 917, "bond_Å": {"r²SCAN+rVV10": 1.622, "rev-vdW-DF2": 1.636, "PBEsol": 1.632}, "force_constant_eV_per_Å2": 27.3}, {"assignment": "Si–O stretch of OH on Hf and Si", "at": "O104", "share_percent": 47, "mixed_with": "torsion of OH on Si (17%)", "modes": 2, "harmonic_per_cm": {"r²SCAN+rVV10": 843, "rev-vdW-DF2": 821, "PBEsol": 845}, "range_per_cm": [839, 857], "by_field_per_cm": {"normal": 856, "in_plane": 841}, "normal_intensity_km_per_mol": {"r²SCAN+rVV10": 31, "rev-vdW-DF2": 26, "PBEsol": 43}, "in_plane_intensity_km_per_mol": {"PBEsol": 330}, "bond_Å": {"r²SCAN+rVV10": 1.668, "rev-vdW-DF2": 1.682, "PBEsol": 1.679}, "force_constant_eV_per_Å2": 19.9}, {"assignment": "torsion of OH on Si", "at": "O105", "share_percent": 76, "modes": 1, "harmonic_per_cm": {"r²SCAN+rVV10": 814, "rev-vdW-DF2": 799, "PBEsol": 870}, "normal_intensity_km_per_mol": {"r²SCAN+rVV10": 19, "rev-vdW-DF2": 21, "PBEsol": 2.3}, "in_plane_intensity_km_per_mol": {"PBEsol": 72}}, {"assignment": "Hf–O stretch of OH on Hf", "at": "O117", "coupling_percent": 8, "modes": 1, "harmonic_per_cm": {"r²SCAN+rVV10": 702, "rev-vdW-DF2": 684, "PBEsol": 700}, "harmonic_with_D_per_cm": 679, "normal_intensity_km_per_mol": {"r²SCAN+rVV10": 96, "rev-vdW-DF2": 37, "PBEsol": 88}, "bond_Å": {"r²SCAN+rVV10": 1.917, "rev-vdW-DF2": 1.925, "PBEsol": 1.915}, "force_constant_eV_per_Å2": 25.1}, {"assignment": "Hf–O stretch of OH on Hf", "at": "O114", "share_percent": 51, "mixed_with": "bend of OH on Hf (31%)", "coupling_percent": 4, "modes": 1, "harmonic_per_cm": {"r²SCAN+rVV10": 616, "rev-vdW-DF2": 609, "PBEsol": 618}, "normal_intensity_km_per_mol": {"r²SCAN+rVV10": 1.0, "rev-vdW-DF2": 1.1, "PBEsol": 1.4}, "in_plane_intensity_km_per_mol": {"PBEsol": 86}, "bond_Å": {"r²SCAN+rVV10": 1.987, "rev-vdW-DF2": 1.998, "PBEsol": 1.993}, "force_constant_eV_per_Å2": 17.2}, {"assignment": "Hf–O stretch of OH on Hf", "at": "O111 O114", "share_percent": 61, "mixed_with": "bend of OH on Hf (17%)", "modes": 2, "harmonic_per_cm": {"r²SCAN+rVV10": 546, "rev-vdW-DF2": 531, "PBEsol": 531}, "range_per_cm": [536, 552], "by_field_per_cm": {"normal": 538, "in_plane": 546}, "bond_Å": {"r²SCAN+rVV10": 2.016, "rev-vdW-DF2": 2.028, "PBEsol": 2.028}, "force_constant_eV_per_Å2": 15.1}, {"assignment": "bend of OH on Hf and Si", "at": "O104", "share_percent": 62, "coupling_percent": 7, "modes": 1, "harmonic_per_cm": {"r²SCAN+rVV10": 521, "rev-vdW-DF2": 498, "PBEsol": 546}}, {"assignment": "torsion of OH on Hf", "at": "O111", "share_percent": 76, "coupling_percent": 14, "modes": 1, "harmonic_per_cm": {"r²SCAN+rVV10": 429, "rev-vdW-DF2": 419, "PBEsol": 419}, "harmonic_with_D_per_cm": 327}], "strongest_left_out_for_their_coupling": ["bend of OH on Hf", "torsion of OH on Si", "torsion of OH on Hf", "skeletal bend at Hf on five O", "Hf–O stretch of O on Hf and Si", "Hf–O stretch of OH on Hf and Si"]}, "after_the_step": {"moving_atoms": "AlHfSi₆C₂H₁₃O₉", "modes_given": "43 of 96", "bands": [{"assignment": "O–H stretch of OH on Hf", "at": "O114", "modes": 1, "harmonic_per_cm": {"r²SCAN+rVV10": 3866, "rev-vdW-DF2": 3736, "PBEsol": 3764}, "with_anharmonicity_per_cm": 3680, "harmonic_with_D_per_cm": 2817, "bond_Å": {"r²SCAN+rVV10": 0.958, "rev-vdW-DF2": 0.968, "PBEsol": 0.968}, "force_constant_eV_per_Å2": 51.4}, {"assignment": "O–H stretch of OH on Al and Hf", "at": "O117", "modes": 1, "harmonic_per_cm": {"r²SCAN+rVV10": 3859, "rev-vdW-DF2": 3730, "PBEsol": 3758}, "with_anharmonicity_per_cm": 3672, "harmonic_with_D_per_cm": 2811, "bond_Å": {"r²SCAN+rVV10": 0.958, "rev-vdW-DF2": 0.968, "PBEsol": 0.968}, "force_constant_eV_per_Å2": 51.0}, {"assignment": "O–H stretch of weakly hydrogen-bonded OH on Si", "at": "O100", "modes": 1, "harmonic_per_cm": {"r²SCAN+rVV10": 3770, "rev-vdW-DF2": 3626, "PBEsol": 3655}, "with_anharmonicity_per_cm": 3579, "harmonic_with_D_per_cm": 2746, "bond_Å": {"r²SCAN+rVV10": 0.964, "rev-vdW-DF2": 0.976, "PBEsol": 0.975}, "force_constant_eV_per_Å2": 48.9, "hydrogen_bond": "2.54 Å from H to O"}, {"assignment": "O–H stretch of weakly hydrogen-bonded OH on Si", "at": "O107", "modes": 1, "harmonic_per_cm": {"r²SCAN+rVV10": 3700, "rev-vdW-DF2": 3583, "PBEsol": 3501}, "with_anharmonicity_per_cm": 3498, "harmonic_with_D_per_cm": 2694, "bond_Å": {"r²SCAN+rVV10": 0.967, "rev-vdW-DF2": 0.977, "PBEsol": 0.983}, "force_constant_eV_per_Å2": 46.8, "hydrogen_bond": "2.43 Å from H to C"}, {"assignment": "O–H stretch of weakly hydrogen-bonded OH on Hf and Si", "at": "O104", "modes": 1, "harmonic_per_cm": {"r²SCAN+rVV10": 3634, "rev-vdW-DF2": 3520, "PBEsol": 2950}, "with_anharmonicity_per_cm": 3439, "harmonic_with_D_per_cm": 2645, "normal_intensity_km_per_mol": {"r²SCAN+rVV10": 0.8, "rev-vdW-DF2": 0.6, "PBEsol": 43}, "bond_Å": {"r²SCAN+rVV10": 0.973, "rev-vdW-DF2": 0.983, "PBEsol": 1.017}, "force_constant_eV_per_Å2": 44.9, "hydrogen_bond": "2.53 Å from H to O"}, {"assignment": "O–H stretch of hydrogen-bonded OH on Si", "at": "O105", "modes": 1, "harmonic_per_cm": {"r²SCAN+rVV10": 3535, "rev-vdW-DF2": 3399, "PBEsol": 3367}, "with_anharmonicity_per_cm": 3304, "harmonic_with_D_per_cm": 2579, "bond_Å": {"r²SCAN+rVV10": 0.974, "rev-vdW-DF2": 0.986, "PBEsol": 0.989}, "force_constant_eV_per_Å2": 43.5, "hydrogen_bond": "1.94 Å from H to O"}, {"assignment": "O–H stretch of hydrogen-bonded OH on Si", "at": "O97", "modes": 1, "harmonic_per_cm": {"r²SCAN+rVV10": 3105, "rev-vdW-DF2": 2963, "PBEsol": 2463}, "with_anharmonicity_per_cm": 2788, "harmonic_with_D_per_cm": 2274, "bond_Å": {"r²SCAN+rVV10": 0.995, "rev-vdW-DF2": 1.009, "PBEsol": 1.044}, "force_constant_eV_per_Å2": 34.7, "hydrogen_bond": "1.67 Å from H to O"}, {"assignment": "antisymmetric C–H stretch of CH₃ on Al", "at": "C120 C128", "modes": 4, "harmonic_per_cm": {"r²SCAN+rVV10": 3072, "rev-vdW-DF2": 2991, "PBEsol": 3021}, "range_per_cm": [3064, 3076], "with_anharmonicity_per_cm": 2943, "harmonic_with_D_per_cm": 2270, "normal_intensity_km_per_mol": {"r²SCAN+rVV10": 21, "rev-vdW-DF2": 16, "PBEsol": 11}, "in_plane_intensity_km_per_mol": {"PBEsol": 42}, "bond_Å": {"r²SCAN+rVV10": 1.096, "rev-vdW-DF2": 1.105, "PBEsol": 1.105}, "force_constant_eV_per_Å2": 29.5}, {"assignment": "symmetric C–H stretch of CH₃ on Al", "at": "C120 C128", "modes": 2, "harmonic_per_cm": {"r²SCAN+rVV10": 2987, "rev-vdW-DF2": 2913, "PBEsol": 2929}, "range_per_cm": [2980, 2995], "by_field_per_cm": {"normal": 2993, "in_plane": 2982}, "with_anharmonicity_per_cm": 2858, "harmonic_with_D_per_cm": 2144, "normal_intensity_km_per_mol": {"r²SCAN+rVV10": 13, "rev-vdW-DF2": 13, "PBEsol": 9.3}, "in_plane_intensity_km_per_mol": {"PBEsol": 14}, "bond_Å": {"r²SCAN+rVV10": 1.097, "rev-vdW-DF2": 1.105, "PBEsol": 1.106}, "force_constant_eV_per_Å2": 29.5}, {"assignment": "antisymmetric deformation of CH₃ on Al", "at": "C120 C128", "modes": 4, "harmonic_per_cm": {"r²SCAN+rVV10": 1444, "rev-vdW-DF2": 1404, "PBEsol": 1380}, "range_per_cm": [1434, 1446], "harmonic_with_D_per_cm": 1043, "normal_intensity_km_per_mol": {"r²SCAN+rVV10": 0.7, "rev-vdW-DF2": 0.7, "PBEsol": 1.7}, "in_plane_intensity_km_per_mol": {"PBEsol": 2.8}}, {"assignment": "umbrella of CH₃ on Al", "at": "C120 C128", "modes": 2, "harmonic_per_cm": {"r²SCAN+rVV10": 1194, "rev-vdW-DF2": 1166, "PBEsol": 1129}, "range_per_cm": [1186, 1213], "by_field_per_cm": {"normal": 1206, "in_plane": 1189}, "harmonic_with_D_per_cm": 936}, {"assignment": "bend of OH on Hf and Si", "at": "O104", "share_percent": 64, "mixed_with": "bend of OH on Si (15%)", "modes": 1, "harmonic_per_cm": {"r²SCAN+rVV10": 1082, "rev-vdW-DF2": 1057, "PBEsol": 1294}}, {"assignment": "Si–O stretch of O on Hf and Si", "at": "O98", "share_percent": 65, "mixed_with": "Hf–O stretch of O on Hf and Si (18%)", "modes": 1, "harmonic_per_cm": {"r²SCAN+rVV10": 1026, "rev-vdW-DF2": 991, "PBEsol": 1006}, "harmonic_with_D_per_cm": 1030, "bond_Å": {"r²SCAN+rVV10": 1.614, "rev-vdW-DF2": 1.627, "PBEsol": 1.622}, "force_constant_eV_per_Å2": 25.6}, {"assignment": "bend of OH on Si", "at": "O97", "share_percent": 40, "mixed_with": "Si–O stretch of OH on Si (23%); bend of OH on Hf and Si (19%)", "modes": 1, "harmonic_per_cm": {"r²SCAN+rVV10": 1015, "rev-vdW-DF2": 999, "PBEsol": 1069}, "normal_intensity_km_per_mol": {"r²SCAN+rVV10": 0.7, "rev-vdW-DF2": 31, "PBEsol": 44}}, {"assignment": "Si–O stretch of OH on Si", "at": "O97 O100 O105 O107", "share_percent": 57, "mixed_with": "bend of OH on Si (22%); motion of the slab's own bonds (19%)", "modes": 5, "harmonic_per_cm": {"r²SCAN+rVV10": 943, "rev-vdW-DF2": 921, "PBEsol": 927}, "range_per_cm": [927, 1000], "by_field_per_cm": {"normal": 947, "in_plane": 941}, "harmonic_with_D_per_cm": 913, "bond_Å": {"r²SCAN+rVV10": 1.616, "rev-vdW-DF2": 1.63, "PBEsol": 1.627}, "force_constant_eV_per_Å2": 28.2}, {"assignment": "bend of OH on Si", "at": "O100 O107", "share_percent": 56, "mixed_with": "Si–O stretch of OH on Si (28%)", "modes": 2, "harmonic_per_cm": {"r²SCAN+rVV10": 896, "rev-vdW-DF2": 873, "PBEsol": 880}, "range_per_cm": [876, 908], "by_field_per_cm": {"normal": 891, "in_plane": 897}}, {"assignment": "torsion of OH on Si", "at": "O97", "share_percent": 58, "modes": 1, "harmonic_per_cm": {"r²SCAN+rVV10": 860, "rev-vdW-DF2": 853, "PBEsol": 972}}, {"assignment": "Si–O stretch of OH on Hf and Si", "at": "O104", "modes": 1, "harmonic_per_cm": {"r²SCAN+rVV10": 812, "rev-vdW-DF2": 782, "PBEsol": 804}, "bond_Å": {"r²SCAN+rVV10": 1.685, "rev-vdW-DF2": 1.7, "PBEsol": 1.692}, "force_constant_eV_per_Å2": 17.7}, {"assignment": "bend of OH on Al and Hf", "at": "O117", "share_percent": 74, "modes": 1, "harmonic_per_cm": {"r²SCAN+rVV10": 790, "rev-vdW-DF2": 773, "PBEsol": 770}}, {"assignment": "rock of CH₃ on Al", "at": "C120 C128", "share_percent": 42, "mixed_with": "motion of the slab's own bonds (26%)", "coupling_percent": 25, "modes": 2, "harmonic_per_cm": {"r²SCAN+rVV10": 718, "rev-vdW-DF2": 704, "PBEsol": 703}, "range_per_cm": [708, 741], "by_field_per_cm": {"normal": 740, "in_plane": 711}}, {"assignment": "Al–O stretch of O on Al and Hf", "at": "O111", "share_percent": 30, "mixed_with": "Hf–O stretch of OH on Hf (16%)", "coupling_percent": 4, "modes": 1, "harmonic_per_cm": {"r²SCAN+rVV10": 648, "rev-vdW-DF2": 626, "PBEsol": 637}, "normal_intensity_km_per_mol": {"r²SCAN+rVV10": 0.7, "rev-vdW-DF2": 6.2, "PBEsol": 0.9}, "bond_Å": {"r²SCAN+rVV10": 1.8, "rev-vdW-DF2": 1.819, "PBEsol": 1.81}, "force_constant_eV_per_Å2": 11.6}, {"assignment": "Hf–O stretch of OH on Hf", "at": "O114", "share_percent": 32, "coupling_percent": 6, "modes": 1, "harmonic_per_cm": {"r²SCAN+rVV10": 617, "rev-vdW-DF2": 604, "PBEsol": 604}, "normal_intensity_km_per_mol": {"r²SCAN+rVV10": 0.1, "rev-vdW-DF2": 1.6, "PBEsol": 0.0}, "bond_Å": {"r²SCAN+rVV10": 1.976, "rev-vdW-DF2": 1.988, "PBEsol": 1.979}, "force_constant_eV_per_Å2": 18.3}, {"assignment": "rock of CH₃ on Al", "at": "C120 C128", "share_percent": 55, "modes": 2, "harmonic_per_cm": {"r²SCAN+rVV10": 607, "rev-vdW-DF2": 594, "PBEsol": 596}, "range_per_cm": [603, 610], "harmonic_with_D_per_cm": 466}, {"assignment": "symmetric Al–C stretch of CH₃ on Al", "at": "C120 C128", "share_percent": 73, "modes": 1, "harmonic_per_cm": {"r²SCAN+rVV10": 566, "rev-vdW-DF2": 549, "PBEsol": 556}, "harmonic_with_D_per_cm": 511, "bond_Å": {"r²SCAN+rVV10": 1.964, "rev-vdW-DF2": 1.974, "PBEsol": 1.972}, "force_constant_eV_per_Å2": 11.6}, {"assignment": "Hf–O stretch of OH on Al and Hf", "at": "O117", "share_percent": 35, "mixed_with": "Al–O stretch of OH on Al and Hf (17%)", "modes": 1, "harmonic_per_cm": {"r²SCAN+rVV10": 520, "rev-vdW-DF2": 501, "PBEsol": 508}, "bond_Å": {"r²SCAN+rVV10": 2.072, "rev-vdW-DF2": 2.078, "PBEsol": 2.075}, "force_constant_eV_per_Å2": 11.3}, {"assignment": "bend of OH on Hf", "at": "O114", "share_percent": 61, "mixed_with": "torsion of OH on Si (21%)", "coupling_percent": 4, "modes": 1, "harmonic_per_cm": {"r²SCAN+rVV10": 470, "rev-vdW-DF2": 472, "PBEsol": 471}, "harmonic_with_D_per_cm": 363}, {"assignment": "Al–O stretch of OH on Al and Hf", "at": "O117", "share_percent": 44, "mixed_with": "Hf–O stretch of OH on Al and Hf (22%); Hf–O stretch of OH on Hf and Si (18%)", "coupling_percent": 17, "modes": 1, "harmonic_per_cm": {"r²SCAN+rVV10": 441, "rev-vdW-DF2": 421, "PBEsol": 446}, "harmonic_with_D_per_cm": 412, "bond_Å": {"r²SCAN+rVV10": 1.907, "rev-vdW-DF2": 1.933, "PBEsol": 1.913}, "force_constant_eV_per_Å2": 5.8}, {"assignment": "torsion of OH on Hf", "at": "O114", "share_percent": 75, "coupling_percent": 28, "modes": 1, "harmonic_per_cm": {"r²SCAN+rVV10": 373, "rev-vdW-DF2": 366, "PBEsol": 370}, "harmonic_with_D_per_cm": 301}], "strongest_left_out_for_their_coupling": ["torsion of OH on Si", "bend of OH on Hf and Si", "Hf–O stretch of OH on Hf and Si", "Hf–O stretch of O on Hf and Si", "skeletal bend at Si on four O", "antisymmetric Al–C stretch of CH₃ on Al"]}, "difference_spectrum": {"about": "r²SCAN+rVV10's harmonic spectrum of the moving groups alone, after the step less before, for a field along the normal, with Gaussian lines 20 cm⁻¹ wide at half height. These are its largest peaks above 1140 cm⁻¹ that come from the bands given, each as the km/mol of one line of the same height. A band that only shifts makes a loss beside a gain, though one of the two can be too low or too weak to be listed. Gases aren't included. Nor are any groups that were held, whose intensities can change by as much or more, as an adsorbate screens or turns them.", "peaks": [{"per_cm": 3928, "mostly": "O–H stretch of OH on Hf"}, {"per_cm": 3863, "mostly": "O–H stretch of OH on Hf"}, {"per_cm": 3807, "mostly": "O–H stretch of OH on Hf"}, {"per_cm": 3769, "mostly": "O–H stretch of weakly hydrogen-bonded OH on Si"}, {"per_cm": 3701, "mostly": "O–H stretch of weakly hydrogen-bonded OH on Si"}, {"per_cm": 3678, "mostly": "O–H stretch of weakly hydrogen-bonded OH on Si"}, {"per_cm": 3535, "mostly": "O–H stretch of hydrogen-bonded OH on Si"}, {"per_cm": 3359, "mostly": "O–H stretch of hydrogen-bonded OH on Si"}, {"per_cm": 3331, "mostly": "O–H stretch of hydrogen-bonded OH on Si"}, {"per_cm": 3105, "mostly": "O–H stretch of hydrogen-bonded OH on Si"}, {"per_cm": 3075, "mostly": "antisymmetric C–H stretch of CH₃ on Al"}, {"per_cm": 1213, "mostly": "umbrella of CH₃ on Al"}], "held_groups": "By PBEsol's forces in fields of ±0.1 V/Å, and with each bond as a local mode, the held bonds' stretches' summed normal intensity goes from 15 to 17 km/mol for 2 O–H."}, "run_times": ["r²SCAN+rVV10 relaxation in VASP, after a rough warm-up in PBEsol, 2 runs (118 to 126 atoms): 1,413 to 2,145 s each on 32 vCPUs (AMD EPYC).", "r²SCAN+rVV10 force constants and dipole derivatives by finite differences in VASP, after a rough warm-up in PBEsol, 24 runs (118 to 126 atoms): 1,210 to 7,006 s each on 32 vCPUs (AMD EPYC, Intel Xeon).", "rev-vdW-DF2 relaxation in VASP, after a rough warm-up in PBEsol, 2 runs (118 to 126 atoms): 2,139 to 2,861 s each on 16 vCPUs (AMD EPYC, Intel Xeon).", "rev-vdW-DF2 force constants and dipole derivatives by finite differences in VASP, after a rough warm-up in PBEsol, 19 runs (118 to 126 atoms): 979 to 11,616 s each on 16 vCPUs (AMD EPYC, Intel Xeon).", "PBEsol relaxation in VASP, after a rough warm-up in PBEsol, 2 runs (118 to 126 atoms): 1,221 to 3,834 s each on 16 vCPUs (AMD EPYC).", "PBEsol force constants and dipole derivatives by finite differences in VASP, after a rough warm-up in PBEsol, 19 runs (118 to 126 atoms): 648 to 5,728 s each on 16 vCPUs (AMD EPYC, Intel Xeon).", "PBEsol Born charges by perturbation theory in VASP, after a rough warm-up in PBEsol, 2 runs (118 to 126 atoms): 6,245 to 20,270 s each on 16 vCPUs (AMD EPYC).", "PBEsol forces in two fields along the normal in VASP, after a rough warm-up in PBEsol, 2 runs (118 to 126 atoms): 326 to 444 s each on 16 vCPUs (AMD EPYC)."]}